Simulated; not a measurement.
{"property": "binding energies and charge levels of a defect pair", "host": "silicon", "formula": "Si", "space_group": "Fd-3m", "defect": "C on a site of Si next to an interstitial N", "symbol": "C_Si–N_i", "method": "The defects' values and the gaps are calculated by DFT, and not measured. The main ones are the hybrid HSE06's, with r²SCAN's beside them where those were obtained. The program is the DFT code, a plane-wave PAW code, at 420 eV, with one mean-value k-point in each supercell. In every functional the cell is held at r²SCAN's lattice, and the host's sites and the distances between them are r²SCAN's. At each charge r²SCAN relaxed many starts in the small cell (sites, bonds made or broken, spins and random moves), and the best of those in the main cell. HSE06 then relaxed the best few at the charges that might be stable, with further starts where a carrier might settle on one atom. In the main cell the lowest states' energies add r²SCAN's change from that k-point to a 2×2×2 mesh. Charged cells have Kumagai and Oba's correction (Phys. Rev. B 89, 195205), by our own code, with the static permittivity. Band edges are the perfect crystal's in the same functional, a hybrid's from a coarse mesh plus r²SCAN's change to a fine one, and they aren't shifted to the measured gap. As a check of the size, r²SCAN's lowest structures were relaxed again in the large cell. There is no spin–orbit coupling, dispersion term or vibrational energy. Each run's spin is collinear and fixed. Open shells with no net spin were tried only on dangling bonds in a covalent crystal, or where some moments had turned over by themselves. Holes on separate anions were mostly tried only with parallel spins, so their net spin is undecided.", "known_error": "Against 60 measured levels of pairs, most of them in Si and none a deep one in an oxide, this method's HSE06 missed by 0.09 eV on average and by at most 0.42, so close levels or spins may be in the wrong order, and 14 of the 60 came out metastable or at or beyond a band's edge. Against 18 measured binding energies HSE06 missed by 0.21 eV on average and by at most 0.74, nearly always binding too strongly. Other functionals' values weren't checked against measurements. Levels in wide-gap oxides and nitrides are probably less sure, since they move with the share of exact exchange. The large cell moved about 95% of r²SCAN's levels and bindings by 0.09 eV or less, though it tends to move a layered host's further. Searching 61 defects again, with three times the random moves, found a lower state in HSE06 for 5 of them, by 0.2 to 0.5 eV, and at 7 of 183 stable charges.", "definitions": "The two parts are nearest neighbours of their kinds of site, and an interstitial lies beside its partner or on an atom beside it. A binding energy is the separate parts' energy less the pair's, so it's positive where they attract. At a fixed charge the parts share it in the cheapest way that their counted states allow, which may leave a hole (h⁺) or an electron (e⁻) to the crystal. At a given Fermi level each has its own stable charge, and electrons come and go at that level. A neutral defect is the lowest of its neutral state and its charged ones with their carriers given to the crystal, at the band's edge or self-trapped. Each charge has the lowest sites, shape and spin that were found for it, so a level may join states on unlike sites. Levels are thermodynamic. Stable charges, structures and unlabelled values are HSE06's. A level at or just beyond an edge is of a localised state, and may lie inside the real gap, above all where HSE06's is too narrow. Another functional's values are for the same charges, from its own valence band, and may lie outside its own gap. They're left out where no such state was obtained in it, or its lowest isn't counted. A state isn't counted if a carrier has over 30% of its weight spread on the far half of the atoms, so shallow, hydrogen-like levels are missing, and such a donor or acceptor shows as charged across the gap. Nor is one in which the host breaks down at an extreme charge, by joining its anions with more holes than the parts bring or by further atoms leaving their sites, though most that have a milder charge's shape do count, as do most pairs with v_O at +2. Such states weren't searched in full. A state's energy is its cell's less the perfect cell's, with its electrons exchanged at the valence band's top and no reservoir for its atoms. Its nearest atoms are in Å from its middle. An atom's moment is the spin in its share of the cell, which can be a neighbour's dangling bond's. A small v is a vacancy.", "notes_with_values_in_HSE06_unless_they_name_another_method": [], "band_gap_eV": {"HSE06": 1.14, "r2SCAN": 0.77}, "binding_energies": {"at_fixed_charge": [{"reaction": "C_Si(0) + N_i(+1) → C_Si–N_i(+1)", "binding_eV": {"HSE06": 0.77, "r2SCAN": 0.75, "r2SCAN_in_the_large_cell": 0.73}}, {"reaction": "C_Si(0) + N_i(0) → C_Si–N_i(0)", "binding_eV": {"HSE06": 0.83, "r2SCAN": 0.82, "r2SCAN_in_the_large_cell": 0.81}}, {"reaction": "C_Si(0) + N_i(-1) → C_Si–N_i(-1)", "binding_eV": {"HSE06": 0.72, "r2SCAN": 0.72, "r2SCAN_in_the_large_cell": 0.71}}], "by_fermi_level_in_HSE06": [{"fermi_level": "the valence band's top", "reaction": "C_Si(0) + N_i(+1) → C_Si–N_i(+1)", "binding_eV": {"HSE06": 0.77}}, {"fermi_level": "mid-gap", "reaction": "C_Si(0) + N_i(0) → C_Si–N_i(0)", "binding_eV": {"HSE06": 0.83}}, {"fermi_level": "the conduction band's bottom", "reaction": "C_Si(0) + N_i(-1) → C_Si–N_i(-1)", "binding_eV": {"HSE06": 0.72}}], "between_neutral_defects_in_HSE06": {"binding_eV": {"HSE06": 0.83}, "with_their_carriers_in_the_crystal": []}}, "stable_charges_in_HSE06": [1, 0, -1], "charge_transition_levels": [{"transition": "(+1/0)", "above_valence_band_eV": {"HSE06": 0.43, "r2SCAN": 0.16, "r2SCAN_in_the_large_cell": 0.16}, "below_conduction_band_in_HSE06_eV": 0.71}, {"transition": "(0/-1)", "above_valence_band_eV": {"HSE06": 0.97, "r2SCAN": 0.67, "r2SCAN_in_the_large_cell": 0.66}, "below_conduction_band_in_HSE06_eV": 0.17}], "parts_alone": {"C_Si": {"stable_charges_in_HSE06": [0], "charge_transition_levels": []}, "N_i": {"stable_charges_in_HSE06": [1, 0, -1], "charge_transition_levels": [{"transition": "(+1/0)", "above_valence_band_eV": {"HSE06": 0.5, "r2SCAN": 0.23, "r2SCAN_in_the_large_cell": 0.24}, "below_conduction_band_in_HSE06_eV": 0.65}, {"transition": "(0/-1)", "above_valence_band_eV": {"HSE06": 0.86, "r2SCAN": 0.58, "r2SCAN_in_the_large_cell": 0.57}, "below_conduction_band_in_HSE06_eV": 0.28}]}}, "states": [{"method": "HSE06, with r²SCAN's change to the finer mesh in its energy", "charge": 1, "stable_for_fermi_levels_eV": [0.0, 0.43], "net_spin_μB": 0, "structure": "One C lies on a 4-fold site of Si, with 4 Si at 1.86 to 2.04 Å. One N lies 0.94 Å from a 4-fold site of Si, with 3 Si at 1.69 to 1.80 Å. Those two atoms are 3.06 Å apart.", "energy_eV": {"HSE06": 3.3}, "of_which_Kumagai_Oba_correction_eV": 0.098, "nearest_atoms": ["C 1.23 0.65 -0.65", "N -1.23 -0.65 0.65", "Si 0.45 -0.55 0.55", "Si -1.87 -1.95 -0.42", "Si -1.87 0.42 1.95", "Si 2.34 -0.57 -1.81", "Si 2.34 1.81 0.57", "Si -0.08 1.75 -1.75", "Si -3.11 -0.74 -1.98", "Si -3.11 1.98 0.74", "Si 1.26 -2.13 2.13"], "next_state_found": {"method": "HSE06", "higher_by_eV": {"HSE06": 0.38}, "net_spin_μB": 0, "structure": "One C lies on a 4-fold site of Si, with 4 Si at 1.96 to 2.01 Å. One N lies between the sites, with 3 Si at 1.70 to 1.80 Å. Those two atoms are 3.06 Å apart."}}, {"method": "HSE06, with r²SCAN's change to the finer mesh in its energy", "charge": 0, "stable_for_fermi_levels_eV": [0.43, 0.97], "net_spin_μB": 1, "structure": "One C lies on a 4-fold site of Si, with 4 Si at 1.91 to 2.01 Å. One N lies 0.93 Å from a 4-fold site of Si, with 3 Si at 1.73 to 1.79 Å. Those two atoms are 3.09 Å apart. Its largest moments, in μB, are 0.43 on Si.", "energy_eV": {"HSE06": 3.732}, "of_which_Kumagai_Oba_correction_eV": 0, "nearest_atoms": ["C 1.24 0.65 -0.66", "N -1.24 -0.65 0.66", "Si 0.46 -0.33 0.77", "Si -1.85 -1.94 -0.40", "Si -1.89 0.40 1.95", "Si 2.30 -0.56 -1.80", "Si 2.31 1.80 0.56", "Si -0.07 1.73 -1.74", "Si 1.24 -2.12 2.11", "Si -3.11 -0.75 -1.96", "Si -3.13 1.97 0.75"], "next_state_found": {"method": "HSE06, with r²SCAN's change to the finer mesh in its energy", "higher_by_eV": {"HSE06": 0.18}, "net_spin_μB": 1, "structure": "One C lies 0.63 Å from a 4-fold site of Si, with 1 N at 1.42 Å and 2 Si at 1.91 Å. One N lies 0.79 Å from a 4-fold site of Si, with 1 C at 1.42 Å and 2 Si at 1.80 Å. Those two atoms are 1.42 Å apart. Its largest moments, in μB, are 0.64 on C."}}, {"method": "HSE06, with r²SCAN's change to the finer mesh in its energy", "charge": -1, "stable_for_fermi_levels_eV": [0.97, 1.14], "net_spin_μB": 0, "structure": "One N lies between the sites, with 2 Si at 1.62 to 1.64 Å. One C lies on a 4-fold site of Si, with 4 Si at 1.93 to 2.01 Å. Those two atoms are 2.71 Å apart. Of the host's other atoms, these have drawn apart: Si–Si from 2.36 to 3.12 Å.", "energy_eV": {"HSE06": 4.704}, "of_which_Kumagai_Oba_correction_eV": 0.111, "nearest_atoms": ["N 0.96 0.00 -0.96", "C -0.96 0.00 0.96", "Si 0.16 1.16 -0.16", "Si 2.10 -0.32 -2.10", "Si -2.07 1.13 2.07", "Si 0.33 -1.17 1.94", "Si -1.94 -1.17 -0.34", "Si 3.42 -1.53 -0.64", "Si 0.63 -1.53 -3.43", "Si 1.85 -2.65 0.74", "Si -0.74 -2.65 -1.86", "Si 1.79 2.62 0.86", "Si -0.86 2.62 -1.79"], "next_state_found": {"method": "HSE06, with r²SCAN's change to the finer mesh in its energy", "higher_by_eV": {"HSE06": 0.07}, "net_spin_μB": 0, "structure": "One C lies 0.50 Å from a 4-fold site of Si, with 1 N at 1.46 Å and 3 Si at 1.93 to 1.98 Å. One N lies 0.99 Å from a 4-fold site of Si, with 1 C at 1.46 Å and 2 Si at 1.72 to 1.80 Å. Those two atoms are 1.46 Å apart."}}], "search": {"charges_tried": [-3, -2, -1, 0, 1, 2, 3], "r2SCAN_relaxations_in_the_small_cell": 513, "r2SCAN_relaxations_in_the_main_cell": 39, "HSE06_relaxations": 12}, "host_crystal": {"lattice": "relaxed in r²SCAN", "primitive_cell_Å": ["0.0000 2.7221 -2.7221", "-2.7221 -2.7221 0.0000", "0.0000 2.7221 2.7221"], "atoms_Å": ["Si -2.0415 0.6805 -2.0416", "Si -0.6805 2.0416 2.0416"], "static_permittivity_in_r2SCAN_xx_yy_zz": [11.7, 11.7, 11.7], "supercells": {"small": {"atoms": 64, "nearest_image_Å": 10.9}, "main": {"atoms": 216, "nearest_image_Å": 16.3, "matrix": [[-3, -6, -3], [-3, 0, 3], [-3, 0, -3]], "k_point": [0.23, -0.23, -0.25]}, "large": {"atoms": 512, "nearest_image_Å": 21.8}}}, "run_times": ["search of many r²SCAN relaxations, four at a time, in the small cell, 10 runs (64 to 65 atoms): 559 to 1,569 s each on 16 vCPUs (AMD EPYC).", "r²SCAN relaxation, in the main cell, 40 runs: 70 to 420 s each on 8 vCPUs (AMD EPYC).", "HSE06 band edges, in the primitive cell (2 atoms): 7 s on 32 vCPUs (AMD EPYC).", "r²SCAN band edges, in the primitive cell, 2 runs (2 atoms): 6 to 14 s each on 32 vCPUs (AMD EPYC).", "HSE06 relaxation, in the main cell, 13 runs: 7 to 24 s each on one H100.", "r²SCAN single point, in the main cell on 2×2×2 k-points, 18 runs: 87 to 337 s each on 16 vCPUs (AMD EPYC, Intel Xeon).", "r²SCAN single point, in the main cell, 6 runs: 51 to 100 s each on 8 vCPUs (AMD EPYC, Intel Xeon).", "r²SCAN relaxation, in the large cell: 113 s on 32 vCPUs (AMD EPYC).", "r²SCAN relaxation, in the large cell, 3 runs: 9 to 20 s each on one H100."]}